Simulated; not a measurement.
{"formula": "SrGeN2", "space_group": "C2/c", "property": "band gap under pressure", "method": {"name": "r²SCAN, from cells of slightly less and more volume with the shape and atoms relaxed, at 0 K", "program": "dft", "known_error": "In our tests of r²SCAN on nine mostly stiff crystals without moments, the gap's dE/d ln V was on average 1.0 eV from the measured one and its dE/dP 7 meV per GPa, though a soft crystal's error per GPa can be many times that."}, "notes": ["The remaining notes are on the crystal's structure and ground state.", "The gap in r²SCAN is typically 20 to 30% too narrow, by our tests."], "caution": "The crystal's structure or ground state is in some doubt; see the notes after the results.", "values": {"gap_slope_with_pressure_meV_per_GPa": 13.1, "gap_slope_with_log_volume_eV": -1.62, "least_direct_gap_slope_with_log_volume_eV": -1.93, "hydrostatic_bulk_modulus_GPa": 124}, "structure": {"cell": {"a": 8.771, "b": 8.771, "c": 11.951, "beta": 100.59}, "sites": [["Sr", "8f", 0.0338, 0.1877, 0.3852], ["Sr", "8f", 0.2149, 0.4383, 0.1084], ["Ge", "8f", 0.1009, 0.1883, 0.6584], ["Ge", "8f", 0.1466, 0.4359, 0.8416], ["N", "4e", 0, 0.4404, 0.25], ["N", "4e", 0, 0.9353, 0.25], ["N", "8f", 0.0458, 0.3121, 0.9361], ["N", "8f", 0.2046, 0.0627, 0.5689], ["N", "8f", 0.2476, 0.3119, 0.7504]], "relaxed_in": "r²SCAN", "starting_structure": "a calculated one from the Alexandria database"}, "ground_state": {"method": "r²SCAN", "program": "dft", "energy_above_hull_meV_per_atom": 0, "band_gap_eV": 2.87, "magnetic_order": "none"}, "notes_on_the_results": {"notes": ["With 2% less and more volume (steps of 0.02 in ln V), and the shape and atoms relaxed, the pressure changes by +2.59 and −2.36 GPa, which is a bulk modulus of 124 GPa. Each 1% of volume changes a by 0.35%, b by 0.35% and c by 0.30%, and the angles too.", "The r²SCAN gap changes by +30 meV when squeezed and by −35 meV when stretched, so dE/d ln V is −1.62 eV and dE/dP is 13.1 meV per GPa.", "The least direct gap changes by +35 meV when squeezed and by −42 meV when stretched, so its dE/d ln V is −1.93 eV and its dE/dP is 15.6 meV per GPa.", "The remaining notes are on the crystal's structure and ground state.", "Learned potentials relaxed some other structures of this formula and put them higher, and DFT didn't calculate them, so one may still be lower."]}, "run_times": {"this_property": ["r²SCAN relaxation in a fixed cell, 7 runs (32 atoms, 100 k-points): from 23 s to 68 s (both of those: 5 steps) on 16 vCPUs, summing to 5.5 min.", "r²SCAN single point with band energies, 3 runs (32 atoms, 24 k-points, bands at 34 k-points): 10 to 24 s each on 16 vCPUs, summing to 58 s.", "Together these used 1.7 vCPU-hours."]}}